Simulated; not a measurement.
{"formula": "LiTlZrF6", "space_group": "P-31c", "property": "relaxed structure and formation energy", "method": {"name": "r²SCAN", "program": "our DFT code", "known_error": "On oxides and halides in our tests, it missed measured formation enthalpies by 0.07 eV per atom and volumes by 1% on average. Its competing phases and elements may have used any of our builds. Put on one zero, their energies agreed within 0.13 meV per atom in nine of ten, but about one magnetic run in fifty ended in another state."}, "notes": ["A learned potential took the relaxation's first steps, and DFT finished it. No distortion of lower symmetry was looked for, except any that an order of spins or orbitals brings, so the crystal may be unstable against one.", "The values with spin–orbit coupling rest on a further run, with no atom moved. All the others leave it out. In our tests on six compounds, our DFT code and VASP differed by 0.01 eV per atom on average in the coupling's effect on the formation energy.", "The hull is built from a list of measured and predicted phases of these elements, in the same method. Most of those were relaxed by a learned potential and then loosely by DFT, which in a few left the potential's cell as it was.", "In our tests the cohesive energies of 22 transition metals missed by 0.4 eV per atom on average, and a compound carries its elements' errors in proportion.", "Without spin–orbit coupling, which lowers free atoms of Tl, Pb, Bi and Po, the cohesive energy is too high.", "The formation energy is relative to bcc Li, hcp Tl, ω-Zr (lower in r²SCAN than its usual form) and F₂ molecules.", "Our list of phases has no other structure of this formula, so none was compared.", "The gap of a halide in r²SCAN is typically 25 to 35% too narrow, by our tests.", "With spin–orbit coupling a gap in r²SCAN is usually too narrow, so it needn't be nearer the real one than the gap without."], "structure": {"cell": {"a": 5.414, "c": 12.08}, "sites": [["Li", "2c", "1/3", "2/3", 0.25], ["Tl", "2b", 0, 0, 0], ["Zr", "2d", "2/3", "1/3", 0.25], ["F", "12i", 0.0032, 0.3847, 0.6567]], "relaxed_in": "r²SCAN", "before_relaxation": {"source": "a calculated one from the Alexandria database", "space_group": "P-31c", "cell": {"a": 5.556, "c": 12.079}, "sites": [["Li", "2c", "1/3", "2/3", 0.25], ["Tl", "2b", 0, 0, 0], ["Zr", "2d", "2/3", "1/3", 0.25], ["F", "12i", 0.0062, 0.3889, 0.6553]]}}, "values": {"formation_energy_eV_per_atom": -3.383, "energy_above_hull_meV_per_atom": 44, "cohesive_energy_eV_per_atom": 5.01, "band_gap_eV": 5.89, "gap_is_direct": false, "least_direct_gap_eV": 6.08, "density_g_per_cm3": 4.51, "volume_Å3_per_atom": 17.04, "magnetic_order": "none", "formation_energy_with_spin_orbit_eV_per_atom": -3.36, "band_gap_with_spin_orbit_eV": 5.61, "least_direct_gap_with_spin_orbit_eV": 5.75, "dimensions_of_bonding": 3, "is_polar": false, "nearest_neighbours_Å": {"Zr–F": 2.02, "Li–F": 2.04, "Tl–F": 2.81}, "neighbours": {"Li": "6 F at 2.04 Å [LiF₆ octahedron, angles 79 to 98°]", "Tl": "6 F at 2.81 Å [TlF₆ octahedron, angles 80 to 100°]", "Zr": "6 F at 2.02 Å [ZrF₆ octahedron, angles 80 to 98°]", "F": "1 Zr at 2.02 Å, 1 Li at 2.04 Å and 1 Tl at 2.81 Å"}, "shortest_distances_of_other_pairs_Å": {"Li–Zr": 3.13}, "lowest_mixture_of_other_formulas": [{"formula": "TlZrF5", "space_group": "P2_1/c", "share_of_atoms": 0.389, "formation_energy_eV_per_atom": -3.494, "structure_is_from": "the Materials Project"}, {"formula": "Li4ZrF8", "space_group": "Pnma", "share_of_atoms": 0.361, "formation_energy_eV_per_atom": -3.538, "structure_is_from": "the Materials Project"}, {"formula": "Tl2ZrF6", "space_group": "C2/c", "share_of_atoms": 0.25, "formation_energy_eV_per_atom": -3.16, "structure_is_by_analogy": true}], "energy_above_that_mixture_meV_per_atom": 44}, "notes_on_the_results": {"notes": ["Through its 6 F, Li shares edges with 3 Zr, and corners with 6 Tl. Through its 6 F, Tl shares corners with 6 Li and 6 Zr. Through its 6 F, Zr shares edges with 3 Li, and corners with 6 Tl.", "No moments survive from a start with parallel spins.", "The band gap is indirect, from Γ to M. The least direct gap lies at Γ."]}, "run_times": {"relaxation_and_ground_state": ["The learned potential PET-MAD, first guess at the structure, which DFT may not use (18 atoms): 20 s on 4 vCPUs (AMD EPYC).", "Our DFT code, r²SCAN single point, 2 runs (18 atoms): 5 s (32 k-points) and 11 s (48 k-points, spin-polarised) on 4 vCPUs (Intel Xeon).", "Our DFT code, r²SCAN relaxation, 2 runs (18 atoms): 4 s (147 k-points, 2 steps) and 11 s (48 k-points, 6 steps) on 16 vCPUs.", "Our DFT code, r²SCAN single point with band energies (18 atoms, 48 k-points, bands at 36 k-points): 8 s on 16 vCPUs (Intel Xeon).", "Our DFT code, r²SCAN single point with band energies (18 atoms, 48 k-points, bands at 21 k-points): 21 s on 4 vCPUs (Intel Xeon).", "Our DFT code, r²SCAN+SOC single point with band energies, 2 runs (18 atoms, 32 k-points): 6 s (with a search for the band edges over many further k-points) and 11 s (bands at 10 k-points) on 16 vCPUs.", "Together these used 14 vCPU-minutes."]}}